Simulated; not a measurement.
{"formula": "Au4Sn3", "space_group": "I-43d", "property": "Mössbauer parameters", "of": {"nucleus": "197Au"}, "method": {"name": "r²SCAN", "program": "dft", "known_error": "Those of linear gold(I) were 11 to 38% too small, and those of square-planar gold(III) up to 1.9 mm/s off, most of all where the measured one is near zero."}, "notes": ["Spin–orbit coupling is left out, which can move the gradients at and beside Au and Sn. In our tests it moved some heavy elements' by next to nothing, and Bi's in Bi₂Se₃ by over half.", "The line was fitted to shifts from −1.47 to +2.45 mm/s, so one outside that range may be further off."], "structure": {"cell": {"a": 8.435}, "sites": [["Au", "16c", 0.0853, 0.0853, 0.0853], ["Sn", "12a", 0.375, 0, 0.25]], "relaxed_in": "r²SCAN", "starting_structure": "a calculated one from the Alexandria database"}, "values": {"sites": {"Au": {"isomer_shift_mm_per_s": null, "quadrupole_splitting_mm_per_s": 0.5, "Vzz_1e21_V_per_m2": 4.67, "asymmetry": 0, "Vzz_axis": "along ⟨111⟩"}}}, "ground_state": {"method": "r²SCAN", "program": "dft", "energy_above_hull_meV_per_atom": 83, "magnetic_order": "none"}, "notes_on_the_results": {"notes": ["The parameters are for atoms at rest. Velocities are for the γ ray of 77.3 keV. The splitting has the sign of eQVzz, for the ground level's tabulated quadrupole moment Q of +547 mb (Stone, IAEA, INDC(NDS)-0833, 2021).", "At Au the isomer shift comes out as +3.02 mm/s.", "By Löwdin's projections in the DFT code, Au's d orbitals hold 9.67 electrons, and dxy + dx²−y² − (dxz + dyz)/2 − dz² is +0.01, with z along the axis of Vzz. These counts move charge from anions to cations, so they compare only between sites with like neighbours, and to about 0.03 electron. A positive imbalance makes Vzz more positive, but uneven p orbitals, which aren't counted, often outweigh it.", "The isomer shift is against a source in Pt, from the density at the nucleus by a straight line that is fitted to the measured shifts of 12 sites. It misses those by nearly a fifth of their range, so the shift isn't given as a value."]}, "run_times": {"this_property": ["r²SCAN single point with electric field gradients (14 atoms, 9×9×9 k-mesh): 76 s on 4 vCPUs (Intel Xeon).", "r²SCAN single point with electric field gradients on a coarser k-mesh as a check (14 atoms, 7×7×7 k-mesh): 28 s on 4 vCPUs (Intel Xeon).", "r²SCAN single point (14 atoms, 7×7×7 k-mesh): 46 s on 4 vCPUs (Intel Xeon).", "Together these used 10 vCPU-minutes."]}}